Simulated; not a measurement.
{"material": "amorphous Al₀.₈Ca₀.₂O₀.₈₅N₀.₃₇ on 4H-SiC", "family": "amorphous insulators on GaN and silicon carbide", "design": {"channel": "4H-SiC", "host": "Al", "guest": "Ca", "share": 0.2, "nitrogen": 0.3}, "what": "one cell of amorphous Al₀.₈Ca₀.₂O₀.₈₅N₀.₃₇", "formula": "Al44Ca11N20O47", "method": "Quenched from the melt with the learned potential PET-MAD, which also gave the vibrations, and relaxed with its cell in r²SCAN (our DFT code). The gap with vibrations is from one snapshot, so its difference from the gap at rest is noisy. A gap is at Γ. It passes over one filled level for every 20 anions, and up to as many empty ones that are spread over fewer than ten atoms. The optical permittivity is from r²SCAN in VASP.", "check_against_measurements": {"summary": "Barriers for holes were compared with 18 photoemission values from three groups, mostly of simple oxides on GaN. A change of insulator within one group's values was 0.63 eV off, against 1.03 eV for predicting no change, but among the metal oxides alone it was hardly better than predicting no change. Barriers for electrons failed the same check (1.6 eV off, no better than no change), and oxynitrides, the interface's own dipole and the other properties are unchecked.", "properties": {"barrier for holes": {"bar": "missed, with an error in a change of 0.63 eV, where 0.5 was allowed and predicting no change gives 1.03", "least_change_taken_as_resolved": "0.65 eV"}}, "failed": {"barrier for electrons": "an error in a change of 1.63 eV, against a bar of 0.50 and 1.60 for predicting no change"}}, "known_limit": "Against 12 measured cases on GaN and SiC, ten of this method's conduction edges were within about 0.8 eV, as often high as low. MgO's was about 3 eV too low, and that of an oxide of Al and Ti 1.5 eV too high. So a change in the barrier for electrons between insulators was no better than predicting none.", "caveats": ["By our own rule, a cell is partly crystallised if its cations' strongest Bragg peak is over half a perfect crystal's. Glassy ones have 0.15 to 0.4 of it, and some lie between.", "The hybrid's gaps of these glasses can miss those of real films by about 2 eV either way. Silica's is 9.9 eV against a measured 8.9 (Afanas'ev and Stesmans, 2000), and MgO's barriers on GaN are 2.3 eV for holes and 0.1 for electrons, against a measured 1.2 and 2.8 (Supardan and colleagues, 2019)."], "quench_ps": 13.8, "partly_crystallised": false, "gap_ev": {"r2scan": 2.884, "hse06": 3.75, "dielectric_dependent_pbe0": 5.101, "dielectric_dependent_pbe0_with_vibrations": 4.958}, "cations": {"Al": {"anions_around": 4.182, "median_bond_angstrom": 1.833}, "Ca": {"anions_around": 5.545, "median_bond_angstrom": 2.45}}, "largest_force_left_ev_angstrom": 0.046, "structure_from_learned_potential": {"lattice_angstrom": [[11.759, 0.0, 0.0], [0.0, 11.759, 0.0], [0.0, 0.0, 11.759]], "sites_fractional": [["O", 0.7811, 0.7308, 0.8004], ["Ca", 0.3364, 0.1852, 0.5844], ["O", 0.5555, 0.3492, 0.2057], ["O", 0.7631, 0.9867, 0.4464], ["Al", 0.9173, 0.6758, 0.7946], ["O", 0.6036, 0.2379, 0.8906], ["Al", 0.9029, 0.417, 0.7539], ["O", 0.0654, 0.0332, 0.69], ["Al", 0.35, 0.7478, 0.829], ["N", 0.3929, 0.5217, 0.6105], ["O", 0.1855, 0.5783, 0.2938], ["O", 0.9507, 0.5261, 0.304], ["Al", 0.9779, 0.9075, 0.6528], ["N", 0.2026, 0.3207, 0.6769], ["Al", 0.8562, 0.0192, 0.2076], ["O", 0.2905, 0.0758, 0.752], ["Al", 0.076, 0.519, 0.9479], ["Al", 0.5411, 0.916, 0.9614], ["Al", 0.0027, 0.2527, 0.9251], ["Al", 0.6378, 0.388, 0.3236], ["Al", 0.7523, 0.2358, 0.9031], ["Ca", 0.9433, 0.3463, 0.2111], ["Al", 0.8696, 0.0567, 0.9636], ["Al", 0.089, 0.3067, 0.5666], ["O", 0.9561, 0.0179, 0.0848], ["Al", 0.458, 0.8167, 0.3417], ["Al", 0.4868, 0.9417, 0.5347], ["O", 0.4477, 0.839, 0.877], ["Al", 0.8751, 0.8846, 0.4262], ["O", 0.3309, 0.1872, 0.3998], ["O", 0.4769, 0.4335, 0.8678], ["Al", 0.6016, 0.2107, 0.5391], ["O", 0.2425, 0.9851, 0.5464], ["N", 0.0112, 0.3963, 0.8636], ["Ca", 0.5914, 0.6192, 0.1289], ["O", 0.8342, 0.5107, 0.5115], ["Al", 0.7259, 0.9993, 0.5974], ["Al", 0.4148, 0.3973, 0.1813], ["N", 0.7658, 0.3456, 0.788], ["N", 0.0376, 0.6618, 0.8926], ["O", 0.4272, 0.7892, 0.4894], ["O", 0.9009, 0.5564, 0.7113], ["Al", 0.7686, 0.8791, 0.8126], ["Al", 0.6738, 0.8469, 0.1743], ["N", 0.7056, 0.9935, 0.2093], ["O", 0.7894, 0.3432, 0.3356], ["O", 0.4941, 0.7033, 0.7111], ["N", 0.8218, 0.7379, 0.4046], ["O", 0.584, 0.359, 0.4677], ["O", 0.1508, 0.5836, 0.669], ["N", 0.3171, 0.3355, 0.0717], ["Al", 0.5966, 0.359, 0.7926], ["Al", 0.6756, 0.6696, 0.3815], ["O", 0.2186, 0.4641, 0.9032], ["O", 0.5952, 0.7651, 0.2884], ["O", 0.949, 0.3102, 0.6392], ["N", 0.4959, 0.9654, 0.3764], ["Ca", 0.7292, 0.6143, 0.6359], ["N", 0.686, 0.5389, 0.2987], ["Ca", 0.8658, 0.194, 0.4377], ["Al", 0.8358, 0.2206, 0.7048], ["Al", 0.4624, 0.6663, 0.5642], ["Ca", 0.9611, 0.7989, 0.0278], ["N", 0.0731, 0.4805, 0.0967], ["Al", 0.17, 0.355, 0.1214], ["Ca", 0.3194, 0.1221, 0.0775], ["Al", 0.0587, 0.5778, 0.2135], ["O", 0.7945, 0.7581, 0.1452], ["O", 0.6049, 0.1608, 0.385], ["N", 0.6321, 0.9412, 0.8306], ["O", 0.5251, 0.2946, 0.6634], ["N", 0.1686, 0.0635, 0.2358], ["O", 0.5045, 0.0956, 0.5717], ["O", 0.3675, 0.6099, 0.8704], ["Ca", 0.5916, 0.1663, 0.1006], ["O", 0.1414, 0.2117, 0.877], ["Al", 0.2794, 0.9351, 0.6844], ["Al", 0.6446, 0.0177, 0.349], ["Al", 0.241, 0.4768, 0.6185], ["Al", 0.1259, 0.7013, 0.7596], ["O", 0.1536, 0.4363, 0.4935], ["N", 0.1448, 0.3202, 0.2732], ["O", 0.4437, 0.1332, 0.2021], ["Al", 0.4636, 0.5519, 0.7673], ["Al", 0.451, 0.1178, 0.3441], ["N", 0.4086, 0.5462, 0.1116], ["Al", 0.3597, 0.4739, 0.973], ["O", 0.924, 0.9034, 0.2811], ["O", 0.5967, 0.4945, 0.7041], ["Al", 0.1033, 0.0369, 0.5308], ["O", 0.4772, 0.0478, 0.9857], ["O", 0.7767, 0.1593, 0.0311], ["O", 0.9977, 0.765, 0.6952], ["Al", 0.1606, 0.3577, 0.8197], ["Al", 0.5231, 0.4305, 0.5837], ["O", 0.3484, 0.7459, 0.2711], ["Al", 0.8861, 0.7493, 0.2617], ["O", 0.3576, 0.46, 0.3151], ["N", 0.0054, 0.9198, 0.5005], ["Al", 0.0446, 0.1179, 0.167], ["O", 0.5919, 0.6288, 0.5017], ["O", 0.0239, 0.724, 0.2015], ["Ca", 0.4989, 0.101, 0.7984], ["O", 0.4257, 0.9223, 0.673], ["Al", 0.1886, 0.1835, 0.3419], ["Ca", 0.9945, 0.5997, 0.5307], ["Ca", 0.1406, 0.88, 0.3084], ["O", 0.8655, 0.9177, 0.9161], ["Al", 0.8193, 0.4928, 0.3681], ["N", 0.2301, 0.8107, 0.7619], ["N", 0.093, 0.1812, 0.4779], ["Al", 0.1565, 0.1301, 0.7581], ["Al", 0.5393, 0.8518, 0.7411], ["O", 0.8336, 0.9342, 0.6823], ["O", 0.922, 0.1456, 0.2572], ["O", 0.5839, 0.818, 0.0636], ["Al", 0.2108, 0.4357, 0.3505], ["O", 0.6198, 0.8905, 0.6014], ["N", 0.8953, 0.163, 0.8491], ["N", 0.7409, 0.156, 0.6023], ["O", 0.0453, 0.2399, 0.0716], ["Al", 0.3299, 0.6011, 0.2364]]}, "structure_after_r2scan": {"lattice_angstrom": [[11.685, -0.065, 0.07], [-0.065, 11.499, 0.152], [0.07, 0.152, 11.964]], "sites_fractional": [["O", 0.7764, 0.7303, 0.7989], ["Ca", 0.3426, 0.1922, 0.5777], ["O", 0.5575, 0.355, 0.2029], ["O", 0.7655, 0.9887, 0.4453], ["Al", 0.9138, 0.6767, 0.7963], ["O", 0.6052, 0.2357, 0.893], ["Al", 0.9041, 0.4161, 0.7526], ["O", 0.0713, 0.0375, 0.6849], ["Al", 0.3544, 0.7458, 0.821], ["N", 0.3922, 0.5182, 0.6155], ["O", 0.1827, 0.5808, 0.2898], ["O", 0.9333, 0.5578, 0.2891], ["Al", 0.9791, 0.9115, 0.6527], ["N", 0.1971, 0.3142, 0.679], ["Al", 0.859, 0.0106, 0.2123], ["O", 0.2941, 0.0828, 0.7455], ["Al", 0.0719, 0.5177, 0.9481], ["Al", 0.5415, 0.912, 0.9617], ["Al", 0.002, 0.2458, 0.925], ["Al", 0.6389, 0.378, 0.3242], ["Al", 0.7545, 0.236, 0.9014], ["Ca", 0.9303, 0.3437, 0.1957], ["Al", 0.8654, 0.0544, 0.9709], ["Al", 0.0872, 0.3063, 0.5646], ["O", 0.9554, 0.013, 0.0874], ["Al", 0.4545, 0.8202, 0.3436], ["Al", 0.4872, 0.943, 0.5339], ["O", 0.4484, 0.8377, 0.8766], ["Al", 0.8749, 0.8795, 0.4275], ["O", 0.3317, 0.1945, 0.3947], ["O", 0.4759, 0.4271, 0.8681], ["Al", 0.6066, 0.2153, 0.539], ["O", 0.2491, 0.9895, 0.5448], ["N", 0.0072, 0.395, 0.8655], ["Ca", 0.598, 0.6089, 0.136], ["O", 0.847, 0.5, 0.5106], ["Al", 0.729, 0.9992, 0.5953], ["Al", 0.4139, 0.3998, 0.1816], ["N", 0.7657, 0.3433, 0.7836], ["N", 0.0331, 0.6625, 0.8927], ["O", 0.4266, 0.7886, 0.4898], ["O", 0.8996, 0.5591, 0.71], ["Al", 0.7675, 0.8818, 0.815], ["Al", 0.6737, 0.8417, 0.1779], ["N", 0.7068, 0.9914, 0.21], ["O", 0.7957, 0.3411, 0.3339], ["O", 0.4863, 0.7054, 0.7119], ["N", 0.814, 0.7324, 0.4141], ["O", 0.5855, 0.3606, 0.4692], ["O", 0.1489, 0.5791, 0.6738], ["N", 0.3161, 0.3363, 0.0761], ["Al", 0.5985, 0.3578, 0.7905], ["Al", 0.6677, 0.6645, 0.3852], ["O", 0.2154, 0.4606, 0.907], ["O", 0.5891, 0.7615, 0.2918], ["O", 0.953, 0.309, 0.6435], ["N", 0.4988, 0.9687, 0.3776], ["Ca", 0.7355, 0.62, 0.6289], ["N", 0.6835, 0.5346, 0.306], ["Ca", 0.8739, 0.189, 0.4348], ["Al", 0.8359, 0.2167, 0.7046], ["Al", 0.4568, 0.6657, 0.569], ["Ca", 0.9552, 0.7936, 0.0322], ["N", 0.067, 0.4814, 0.0957], ["Al", 0.167, 0.3556, 0.1219], ["Ca", 0.3197, 0.1198, 0.0835], ["Al", 0.0602, 0.5826, 0.2064], ["O", 0.7931, 0.747, 0.1571], ["O", 0.6106, 0.1703, 0.3775], ["N", 0.6313, 0.947, 0.8301], ["O", 0.5311, 0.2964, 0.6632], ["N", 0.1705, 0.0648, 0.2359], ["O", 0.5057, 0.0995, 0.5617], ["O", 0.3666, 0.606, 0.8698], ["Ca", 0.5915, 0.1654, 0.0964], ["O", 0.1399, 0.2067, 0.8747], ["Al", 0.2802, 0.9402, 0.6835], ["Al", 0.6481, 0.022, 0.3473], ["Al", 0.2401, 0.4745, 0.6197], ["Al", 0.1248, 0.7005, 0.7618], ["O", 0.1567, 0.4385, 0.494], ["N", 0.1375, 0.325, 0.2729], ["O", 0.4464, 0.1344, 0.2031], ["Al", 0.4611, 0.5466, 0.7682], ["Al", 0.4539, 0.1233, 0.3435], ["N", 0.4077, 0.5518, 0.1104], ["Al", 0.3589, 0.4746, 0.9749], ["O", 0.9248, 0.894, 0.2864], ["O", 0.599, 0.4997, 0.7067], ["Al", 0.1083, 0.0354, 0.5275], ["O", 0.4751, 0.044, 0.9894], ["O", 0.7823, 0.1704, 0.0345], ["O", 0.9977, 0.7661, 0.6963], ["Al", 0.1573, 0.3583, 0.821], ["Al", 0.5326, 0.442, 0.5808], ["O", 0.3422, 0.754, 0.2732], ["Al", 0.8881, 0.7254, 0.2703], ["O", 0.3567, 0.4632, 0.3134], ["N", 0.005, 0.9189, 0.5016], ["Al", 0.0455, 0.1153, 0.1664], ["O", 0.5842, 0.6133, 0.5077], ["O", 0.0312, 0.7325, 0.1959], ["Ca", 0.4927, 0.1033, 0.8042], ["O", 0.4275, 0.9253, 0.6721], ["Al", 0.1879, 0.1858, 0.3391], ["Ca", 0.9963, 0.6065, 0.5403], ["Ca", 0.1412, 0.8733, 0.2982], ["O", 0.856, 0.9136, 0.9252], ["Al", 0.8191, 0.4919, 0.371], ["N", 0.2323, 0.8101, 0.7589], ["N", 0.0939, 0.1831, 0.4745], ["Al", 0.1616, 0.1445, 0.747], ["Al", 0.5409, 0.8559, 0.7414], ["O", 0.835, 0.9385, 0.6855], ["O", 0.9234, 0.1421, 0.2555], ["O", 0.5896, 0.8145, 0.0644], ["Al", 0.2092, 0.4375, 0.3497], ["O", 0.6209, 0.8888, 0.6024], ["N", 0.8916, 0.1575, 0.8504], ["N", 0.7442, 0.1578, 0.599], ["O", 0.0477, 0.2386, 0.0698], ["Al", 0.3302, 0.6068, 0.2334]]}, "run_times": ["r²SCAN and HSE06 on the channel's crystal in our DFT code (8 atoms): 8 s on 16 vCPUs (Intel Xeon).", "melt, quench and vibrations of the glass with PET-MAD, 6 runs (122 atoms): 1,854 to 3,709 s each on 4 vCPUs (AMD EPYC).", "r²SCAN relaxation of the glass in our DFT code, 6 runs (122 atoms): 168 to 503 s each on 16 vCPUs (AMD EPYC, Intel Xeon).", "levels of the glass in our DFT code, once with HSE06 and twice with dielectric-dependent PBE0, 6 runs (122 atoms): 201 to 718 s each on 16 vCPUs (Intel Xeon).", "melt and quench of the insulator on the channel with PET-MAD, 10 runs (298 atoms): 1,309 to 1,564 s each on 16 vCPUs (AMD EPYC).", "r²SCAN relaxation of the stack in our DFT code, 10 runs (394 atoms): 174 to 1,010 s each on 16 vCPUs (AMD EPYC, Intel Xeon)."]}